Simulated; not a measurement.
{"formula": "RbK3I4", "space_group": "P2/c", "property": "relaxed structure and formation energy", "method": {"name": "r²SCAN+rVV10", "program": "our DFT code"}, "notes": ["A learned potential took the relaxation's first steps, and DFT finished it. No distortion of lower symmetry was looked for, except any that an order of spins or orbitals brings, so the crystal may be unstable against one.", "The values with spin–orbit coupling rest on a further run, with no atom moved. All the others leave it out. In our tests on six compounds, our DFT code and VASP differed by 0.01 eV per atom on average in the coupling's effect on the formation energy.", "The hull is built from a list of measured and predicted phases of these elements, in the same method. Most of those were relaxed by a learned potential and then loosely by DFT, which in a few left the potential's cell as it was.", "A label such as K1 counts that element's sites, in the structure's order.", "The formation energy is relative to bcc Rb, bcc K and solid I₂.", "Our list of phases has no other structure of this formula, so none was compared.", "The gap of a halide in r²SCAN+rVV10 is typically 25 to 35% too narrow, by our tests.", "With spin–orbit coupling a gap in r²SCAN+rVV10 is usually too narrow, so it needn't be nearer the real one than the gap without."], "values": {"formation_energy_eV_per_atom": -1.696, "energy_above_hull_meV_per_atom": 2, "cohesive_energy_eV_per_atom": 2.87, "band_gap_eV": 4.53, "gap_is_direct": true, "least_direct_gap_eV": 4.53, "density_g_per_cm3": 3.32, "volume_Å3_per_atom": 44.41, "magnetic_order": "none", "formation_energy_with_spin_orbit_eV_per_atom": -1.682, "band_gap_with_spin_orbit_eV": 4.21, "least_direct_gap_with_spin_orbit_eV": 4.21, "dimensions_of_bonding": 3, "is_polar": false, "nearest_neighbours_Å": {"K–I": 3.47, "Rb–I": 3.6}, "neighbours": {"Rb": "6 I (2 at 3.60 and 4 at 3.61 Å) [RbI₆ octahedron]", "K1": "6 I (4 at 3.53 and 2 at 3.55 Å) [KI₆ octahedron]", "K2": "6 I (2 at 3.48, 2 at 3.49 and 2 at 3.55 Å) [KI₆ octahedron]", "K3": "6 I (2 at 3.47, 2 at 3.54 and 2 at 3.55 Å) [KI₆ octahedron]", "I1": "5 K at 3.48 to 3.55 Å and 1 Rb at 3.60 Å", "I2": "4 K (1 at 3.47, 1 at 3.49 and 2 at 3.55 Å) and 2 Rb at 3.61 Å"}, "lowest_mixture_of_other_formulas": [{"formula": "KI", "space_group": "Fm-3m", "share_of_atoms": 0.75, "formation_energy_eV_per_atom": -1.693, "structure_is_from": "the Materials Project"}, {"formula": "RbI", "space_group": "Fm-3m", "share_of_atoms": 0.25, "formation_energy_eV_per_atom": -1.71, "structure_is_from": "the Materials Project"}], "energy_above_that_mixture_meV_per_atom": 2}, "structure": {"cell": {"a": 8.677, "b": 10.019, "c": 8.671, "beta": 109.48}, "sites": [["Rb", "2e", 0, 0.1255, 0.25], ["K", "2e", 0, 0.6238, 0.25], ["K", "2f", 0.5, 0.3762, 0.25], ["K", "2f", 0.5, 0.874, 0.25], ["I", "4g", 0.253, 0.3793, 0.5047], ["I", "4g", 0.2589, 0.1297, 0.9994]], "relaxed_in": "r²SCAN+rVV10", "before_relaxation": {"source": "a calculated one from the Alexandria database", "space_group": "P2/c", "cell": {"a": 8.872, "b": 10.241, "c": 8.866, "beta": 109.49}, "sites": [["Rb", "2e", 0, 0.1256, 0.25], ["K", "2e", 0, 0.6243, 0.25], ["K", "2f", 0.5, 0.3758, 0.25], ["K", "2f", 0.5, 0.8734, 0.25], ["I", "4g", 0.2524, 0.3797, 0.5046], ["I", "4g", 0.2585, 0.1294, 0.9992]]}}, "notes_on_the_results": {"notes": ["The relaxed crystal is itself among the listed phases, one from Alexandria.", "No moments survive from a start with parallel spins.", "The band gap is direct, at Γ."], "on_the_method": {"known_error": "On compounds with a large volume per atom in our tests, it missed measured formation enthalpies by 0.06 eV per atom and volumes by 1.7% on average. Its competing phases and elements may have used any of our builds. Put on one zero, their energies agreed within 0.13 meV per atom in nine of ten, but about one magnetic run in fifty ended in another state."}}, "run_times": {"relaxation_and_ground_state": ["The learned potential PET-MAD, first guess at the structure, which DFT may not use (16 atoms): 16 s on 4 vCPUs (AMD EPYC).", "Our DFT code, r²SCAN+rVV10 single point (16 atoms, 16 k-points, spin-polarised): 12 s on 16 vCPUs (Intel Xeon).", "Our DFT code, r²SCAN+rVV10 single point (16 atoms, 8 k-points): 34 s on 4 vCPUs (Intel Xeon).", "Our DFT code, r²SCAN+rVV10 relaxation, 2 runs (16 atoms): 11 s (16 k-points, 5 steps) and 26 s (60 k-points, 2 steps) on 16 vCPUs (Intel Xeon).", "Our DFT code, r²SCAN+rVV10 single point with band energies (16 atoms, 16 k-points, bands at 59 k-points): 42 s on 16 vCPUs (Intel Xeon).", "Our DFT code, r²SCAN+rVV10 single point with band energies (16 atoms, 16 k-points, bands at 5 k-points): 28 s on 4 vCPUs (Intel Xeon).", "Our DFT code, r²SCAN+rVV10+SOC single point with band energies, 2 runs (16 atoms, 8 k-points): 25 s (bands at 11 k-points) and 31 s (with a search for the band edges over many further k-points) on 16 vCPUs (Intel Xeon).", "Together these used 44 vCPU-minutes."]}}